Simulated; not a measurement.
{"formula": "Ti3ZnIn2", "space_group": "P4/mmm", "property": "electric field gradients and quadrupole couplings", "method": {"name": "r²SCAN", "program": "dft", "known_error": "In our tests on 74 crystals, none a known magnet or with a U, 83 quadrupole couplings lay typically 10% from the measured ones, but small ones can be far off, and in four salts with nearly degenerate d orbitals Fe's Mössbauer splittings were mostly 1.6 to 3 times too large."}, "notes": ["The gradients are for atoms at rest. Vzz is the tensor's principal value of largest size. A coupling is the size of eQVzz/h, for the isotope's tabulated quadrupole moment Q (Stone, IAEA, INDC(NDS)-0833, 2021). A site's number counts its element's sites in the structure's order.", "Spin–orbit coupling is left out, which can move the gradients at and beside In. In our tests it moved some heavy elements' by next to nothing, and Bi's in Bi₂Se₃ by over half.", "The gradients are those of the magnetic state, whose order, uneven filling of the orbitals or slight distortion can give a site a gradient or an asymmetry that the structure's symmetry forbids. Where it makes a site's atoms differ, the largest is given. An NQR line leaves out the hyperfine field of that order, which would split it.", "The remaining notes are on the crystal's structure and ground state.", "r²SCAN can give a metal moments that are too large, or that the real one lacks, and can choose the wrong order."], "caution": "Some of these results are doubtful; see the notes after them.", "structure": {"cell": {"a": 2.942, "c": 12.405}, "sites": [["Ti", "1a", 0, 0, 0], ["Ti", "2g", 0, 0, 0.3526], ["Zn", "1d", 0.5, 0.5, 0.5], ["In", "2h", 0.5, 0.5, 0.1744]], "relaxed_in": "r²SCAN", "starting_structure": "a calculated one from the Alexandria database"}, "values": {"sites": {"Ti1": {"Vzz_1e21_V_per_m2": 3.42, "asymmetry": 0.0, "isotope": "49Ti", "quadrupole_coupling_size_MHz": 20.4, "highest_NQR_line_MHz": 4.38}, "Ti2": {"Vzz_1e21_V_per_m2": 1.56, "asymmetry": 0.0, "isotope": "49Ti", "quadrupole_coupling_size_MHz": 9.3, "highest_NQR_line_MHz": 1.99}, "Zn": {"Vzz_1e21_V_per_m2": -4.93, "asymmetry": 0.0, "isotope": "67Zn", "quadrupole_coupling_size_MHz": 14.6, "highest_NQR_line_MHz": 4.37}, "In": {"Vzz_1e21_V_per_m2": -12.4, "asymmetry": 0.0, "Vzz_axis": "along c", "isotope": "115In", "quadrupole_coupling_size_MHz": 231, "highest_NQR_line_MHz": 38.5}}}, "ground_state": {"method": "r²SCAN", "program": "dft", "energy_above_hull_meV_per_atom": 19, "magnetic_order": "ferrimagnetic", "kind_of_order_is_decided_in_this_method": false}, "notes_on_the_results": {"notes": ["By Löwdin's projections, In's p orbital along the axis of Vzz holds 1.06 electrons, and the two across it 0.77 each on average. These counts move charge from anions to cations, so they compare only between sites with like neighbours, and to about 0.03 electron. In our tests such counts followed large changes of a gradient, but not always those of about 10%.", "At Ti1, Ti2 and Zn, a coarser mesh of k-points may change the gradient by up to a quarter, or by 0.04 × 10²¹ V/m² where it is small.", "The remaining notes are on the crystal's structure and ground state.", "The magnetic order is undecided, since the lowest states are too close to rank with confidence."]}, "run_times": {"this_property": ["r²SCAN single point with electric field gradients, 2 runs (6 atoms, spin-polarised): 33 s (1,734 k-points) and 58 s (3,920 k-points) on 16 vCPUs (AMD EPYC).", "r²SCAN single point (6 atoms, 784 k-points, spin-polarised): 69 s on 4 vCPUs (AMD EPYC).", "Together these used 29 vCPU-minutes."]}}